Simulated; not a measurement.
{"formula": "MgAl2O4", "space_group": "Cmcm", "property": "point defect", "of": {"defect": "interstitial O"}, "method": {"name": "r²SCAN supercell at one k-point, searched from several starting structures in PBEsol, corrected for its size, and set against HSE06's band edges", "program": "VASP 6.6.1, with our DFT code for the band edges and the permittivity, and pydefect 0.10.1 for the correction", "known_error": "This sort of defect wasn't checked systematically, but donors' levels deeper than 0.1 eV were 0.4 eV from measured ones on average, and anion vacancies' 0.6 eV; formation energies were 0.5 eV off for Schottky and Frenkel pairs, nearly all in halides, and a like calculation of neutral oxygen vacancies was 0.8 eV off."}, "notes": ["Charges from 0 to −2 were calculated, in a supercell of 112 atoms whose images lie 10.7 Å apart. There, at one mean-value k-point, away from Γ, VASP relaxed nine defect structures with PBEsol, and then, with r²SCAN, the best at each charge that the defect held. A relaxation stops, often at its first step in the second functional, once it is predicted to gain under 4 meV more in the first or 8 meV in the second, and that gain is counted. One that runs out of steps may have up to 50 meV left. The size correction (after Kumagai and Oba) uses a static permittivity of 11.5 to 18.4 by axis.", "Each charge's spin was chosen in PBEsol, at a k-point that splits degenerate levels, so a higher one may be the true one. Only its likeliest places were calculated, so a lower one may have been missed. Only the nearest neighbours are listed, so longer bonds may be left out. HSE06 often makes so wide a gap too narrow, by a few tenths of an eV or, in the widest, by over 2 eV, so levels may lie further from one edge or both than is given, and one just inside the true gap may be missed. The edges' error also passes into the formation energies of charged states, and of those with a shallow or localised carrier.", "The remaining notes are on the crystal's structure and ground state.", "The gap in r²SCAN is typically 20 to 30% too narrow, by our tests."], "caution": "Some of these results are doubtful; see the notes after them.", "structure": {"cell": {"a": 2.775, "b": 9.17, "c": 9.372}, "sites": [["Mg", "4c", 0, 0.1113, 0.25], ["Al", "8f", 0, 0.3656, 0.0731], ["O", "4a", 0, 0, 0], ["O", "4c", 0, 0.4518, 0.25], ["O", "8f", 0, 0.2699, 0.6101]], "relaxed_in": "r²SCAN", "starting_structure": "a calculated one from the Open Quantum Materials Database"}, "values": {"host_band_gap_eV": 7.12, "stable_charges": [0, -1, -2], "further_charges_may_be_stable": true, "transition_levels": [{"charges": "0/-1", "above_valence_band_eV": 4.27, "below_conduction_band_eV": 2.85}, {"charges": "-1/-2", "above_valence_band_eV": 5.59, "below_conduction_band_eV": 1.53}], "formation_energy_with_fermi_level_at_valence_band_top_eV": {"0": 3.92, "-1": 8.19, "-2": 13.78}, "formation_energy_with_fermi_level_in_mid_gap_eV": 3.92, "growth_for_these_energies": {"favours_the_defect": "most", "chemical_potentials_from_elements_at_0_K_eV": {"O": -1.1}, "in_equilibrium_with": ["the phases into which the crystal would decompose, in its place", "O₂ gas at 1000 K and 1 bar"]}, "opposite_growth": {"chemical_potentials_from_elements_at_0_K_eV": {"O": -5.51}, "in_equilibrium_with": ["the phases into which the crystal would decompose, in its place", "elemental Al", "solid MgO from the Materials Project"], "adds_to_formation_energy_eV": 4.42}, "unpaired_electrons": {"0": 0, "-1": 1, "-2": 0}, "capture_of_a_carrier": {"charge_before": -1, "captures": "hole", "zero_phonon_line_eV": 4.27, "relaxation_energy_eV": 2.59, "mean_phonon_energy_meV": 65, "huang_rhys_factor": 39.9, "classical_barrier_to_nonradiative_capture_eV": 0.27, "emission_peak_if_radiative_eV": 1.67, "emission_width_at_300_K_eV": 1.05}}, "ground_state": {"method": "r²SCAN", "program": "our DFT code", "energy_above_hull_meV_per_atom": 97, "magnetic_order": "none"}, "notes_on_the_results": {"notes": ["Aligned by the mean electrostatic potential, HSE06's valence-band top lies 0.93 eV below r²SCAN's, and its conduction-band bottom 0.04 eV above r²SCAN's, whose gap is 6.15 eV with the supercell's settings. Unless it is said below, a deep level stays put while those edges move, so its depth changes by that edge's shift.", "At a charge of −2, it has 3 Al at 1.86 to 1.93 Å, 1 Mg at 1.87 Å and 3 O at 2.08 to 2.13 Å. At a charge of −1, with one unpaired electron and 88% of the atoms' spin on two O, it has 2 Al at 1.76 Å, 1 O at 1.82 Å and 1 Mg at 2.01 Å, and one O atom has moved 0.9 Å away from it. At a charge of 0, it has 1 O at 1.42 Å, and one O atom has moved 0.7 Å away from it.", "These energies put the crystal 55 meV per atom above its competing phases of other formulas, so it is taken as level with them, which narrows the chemical potentials' range or fixes them. From its element at 0 K, whatever else that would form, it costs 1.10 eV less.", "At a charge of −1 the defect can capture a hole from the valence-band top, which frees 4.27 eV. The atoms then move, by 1.8 amu^½ Å in mass-weighted distance, and give 2.59 eV to phonons, so the emission peaks at 1.67 eV. Of that relaxation, 0.49 eV is the correction for the cell's size, mostly for the ions' polarisation beyond it. The motion and its forces are only those within the cell. By the forces that set off that motion, the phonons' mean energy is 65 meV, and so the Huang–Rhys factor is 40. That makes the band 0.97 eV wide at half its height in the cold, and 1.05 eV at 300 K. The two states' parabolas cross 0.27 eV up, which is the classical barrier to capture without light. Any error in HSE06's gap passes into these energies. Stiff modes rule the phonons' mean energy, so the Huang–Rhys factor is a lower bound. The hole is taken from its band's edge, though by this method it first traps itself in this crystal, by 0.88 eV, which would lower the zero-phonon line by as much. In our tests in GaN, this method's emission peaks were 0.15 to 0.9 eV too low.", "No run was made at a positive charge, since the search stops where PBEsol shows no level of the defect's own for more holes, so such a state isn't ruled out.", "O₂ is taken as no richer than at 1000 K and 1 bar, and all else is at 0 K. With the Fermi level less than 0.23 eV below the conduction-band bottom its energy is below zero, so it would form until it had pushed the Fermi level back. No growth is in equilibrium with so unstable a crystal. Its own atoms' chemical potentials are on average 0.06 eV higher than those that are used, and one element's may be several times that, which would shift the formation energies, but not the levels.", "The remaining notes are on the crystal's structure and ground state.", "The crystal lies 97 meV per atom above another structure of this formula, a measured one (COD 9005807) in space group Fd-3m."]}, "run_times": {"this_property": ["Our DFT code, r²SCAN single point (14 atoms, 80 k-points): 6 s on 4 vCPUs (AMD EPYC).", "Our DFT code, HSE06 single point with band energies (14 atoms, 40 k-points, bands at 3 k-points): 22 s on 16 vCPUs (AMD EPYC).", "Our DFT code, r²SCAN single point with band energies (14 atoms, 225 k-points, bands at 4 k-points): 14 s on 4 vCPUs (Intel Xeon).", "Our DFT code, r²SCAN DFPT Γ-point phonons, permittivity and Born charges with their ground state (14 atoms, 80 k-points, further k-points of its own for the field's response): 14 s on 16 vCPUs (AMD EPYC).", "pydefect, finite-size charge corrections, 7 runs: 2 to 3 s each on 4 vCPUs (Intel Xeon), summing to 15 s.", "Its runs, timed or not, include those on the perfect crystal, and any on an element, but not those behind its hull of competing phases."]}}